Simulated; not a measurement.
{"formula": "Ca2ZrMoO6", "space_group": "P2_1/c", "property": "infrared spectrum", "method": {"name": "r²SCAN+U (U = 2.7 eV on Mo), from the harmonic vibrations at Γ and the Born charges, with those charges from Berry phases, and with the electronic permittivity in HSE06", "program": "dft", "known_error": "In our tests of r²SCAN on 200 measured infrared and Raman lines of 41 crystals, half of the frequencies were within 1.6% and nine in ten within 7%, soft ones worst, but no intensity was compared with a measurement; none of those tests was on a magnet."}, "notes": ["In our tests HSE06's electronic permittivity was 5% below the measured one in MnO, and 7 to 25% below PBEsol+U's in four oxides.", "By symmetry, the optical modes are 12Ag + 12Bg, seen in Raman spectra alone; and 17Au + 16Bu, seen in infrared spectra alone.", "Only a few kinds of bond are examined in naming a mode's motion, so it may also stretch others.", "The magnetic order has less symmetry than the atoms, and the modes are averaged over its domains, so any splitting that it causes is left out.", "The lines are at their harmonic, transverse frequencies. Stability away from Γ wasn't calculated. Intensities are areas, averaged over directions and for a mole of the formula as it's written. A relative one has the largest as 100, and is null where symmetry forbids the line. Brackets give the direction of the field that is absorbed. Only the main shares of the kinetic energy are given.", "The remaining notes are on the crystal's structure and ground state.", "The gap in r²SCAN+U may be too narrow, but a U on Mo or W can also open a gap in a crystal that is really a metal.", "r²SCAN+U can choose the wrong magnetic order, or give one to a crystal that really has none."], "caution": "Some of these results are doubtful; see the notes after them.", "structure": {"cell": {"a": 5.543, "b": 5.713, "c": 9.645, "beta": 125.28}, "sites": [["Ca", "4e", 0.2656, 0.0519, 0.7492], ["Zr", "2a", 0, 0, 0], ["Mo", "2d", 0.5, 0, 0.5], ["O", "4e", 0.1532, 0.0353, 0.2554], ["O", "4e", 0.2559, 0.7053, 0.0567], ["O", "4e", 0.3588, 0.2095, 0.0538]], "relaxed_in": "r²SCAN+U (U = 2.7 eV on Mo)", "starting_structure": "a calculated one from the Alexandria database"}, "values": {"infrared_active_lines": 33, "strongest_line_cm-1": 508, "its_intensity_km_per_mol": 1469, "total_intensity_km_per_mol": 13039, "highest_polar_longitudinal_frequency_cm-1": 746, "lines": [{"frequency_cm-1": 99, "symmetry": "Au (∥ b)", "relative_intensity": 0, "raman_active": false, "kinetic_energy": "Zr 29%, Mo 29%, O 26%"}, {"frequency_cm-1": 118, "symmetry": "Bu (⊥ b)", "relative_intensity": 13, "raman_active": false, "kinetic_energy": "Zr 36%, O 29%, Mo 28%"}, {"frequency_cm-1": 138, "symmetry": "Au (∥ b)", "relative_intensity": 3, "raman_active": false, "kinetic_energy": "Ca 50%, Zr 28%"}, {"frequency_cm-1": 147, "symmetry": "Bu (⊥ b)", "relative_intensity": 6, "raman_active": false, "kinetic_energy": "Ca 55%, Zr 20%"}, {"frequency_cm-1": 148, "symmetry": "Au (∥ b)", "relative_intensity": 0, "raman_active": false, "kinetic_energy": "Zr 39%, Mo 38%, Ca 18%"}, {"frequency_cm-1": 149, "symmetry": "Ag", "relative_intensity": null, "raman_active": true, "kinetic_energy": "O 74%, Ca 26%"}, {"frequency_cm-1": 166, "symmetry": "Bu (⊥ b)", "relative_intensity": 25, "raman_active": false, "kinetic_energy": "Ca 54%, Mo 25%"}, {"frequency_cm-1": 166, "symmetry": "Bg", "relative_intensity": null, "raman_active": true, "kinetic_energy": "O 70%, Ca 30%"}, {"frequency_cm-1": 170, "symmetry": "Ag", "relative_intensity": null, "raman_active": true, "kinetic_energy": "Ca 79%, O 21%"}, {"frequency_cm-1": 172, "symmetry": "Au (∥ b)", "relative_intensity": 3, "raman_active": false, "kinetic_energy": "Ca 64%, Mo 21%"}, {"frequency_cm-1": 178, "symmetry": "Ag", "relative_intensity": null, "raman_active": true, "kinetic_energy": "Ca 94%"}, {"frequency_cm-1": 182, "symmetry": "Bg", "relative_intensity": null, "raman_active": true, "kinetic_energy": "Ca 74%, O 26%"}, {"frequency_cm-1": 198, "symmetry": "Bu (⊥ b)", "relative_intensity": 27, "raman_active": false, "kinetic_energy": "Ca 54%, O 31%"}, {"frequency_cm-1": 208, "symmetry": "Au (∥ b)", "relative_intensity": 38, "raman_active": false, "kinetic_energy": "O 43%, Zr 25%, Ca 19%"}, {"frequency_cm-1": 215, "symmetry": "Bg", "relative_intensity": null, "raman_active": true, "kinetic_energy": "Ca 51%, O 49%"}, {"frequency_cm-1": 220, "symmetry": "Au (∥ b)", "relative_intensity": 0, "raman_active": false, "kinetic_energy": "Ca 50%, Mo 18%, Zr 16%"}, {"frequency_cm-1": 226, "symmetry": "Bg", "relative_intensity": null, "raman_active": true, "kinetic_energy": "Ca 62%, O 38%"}, {"frequency_cm-1": 230, "symmetry": "Bu (⊥ b)", "relative_intensity": 99, "raman_active": false, "kinetic_energy": "Zr 44%, O 35%"}, {"frequency_cm-1": 238, "symmetry": "Bg", "relative_intensity": null, "raman_active": true, "kinetic_energy": "Ca 54%, O 46%"}, {"frequency_cm-1": 240, "symmetry": "Au (∥ b)", "relative_intensity": 1, "raman_active": false, "kinetic_energy": "O 79%"}, {"frequency_cm-1": 251, "symmetry": "Bu (⊥ b)", "relative_intensity": 53, "raman_active": false, "kinetic_energy": "Zr 44%, O 35%"}, {"frequency_cm-1": 254, "symmetry": "Au (∥ b)", "relative_intensity": 31, "raman_active": false, "kinetic_energy": "O 81%"}, {"frequency_cm-1": 255, "symmetry": "Ag", "relative_intensity": null, "raman_active": true, "kinetic_energy": "Ca 73%, O 27%"}, {"frequency_cm-1": 279, "symmetry": "Bu (⊥ b)", "relative_intensity": 3, "raman_active": false, "kinetic_energy": "O 55%, Ca 19%, Zr 17%"}, {"frequency_cm-1": 281, "symmetry": "Au (∥ b)", "relative_intensity": 4, "raman_active": false, "kinetic_energy": "Zr 46%, O 28%, Mo 25%"}, {"frequency_cm-1": 288, "symmetry": "Ag", "relative_intensity": null, "raman_active": true, "kinetic_energy": "O 96%"}, {"frequency_cm-1": 290, "symmetry": "Bu (⊥ b)", "relative_intensity": 1, "raman_active": false, "kinetic_energy": "O 43%, Mo 29%, Zr 16%"}, {"frequency_cm-1": 294, "symmetry": "Ag", "relative_intensity": null, "raman_active": true, "kinetic_energy": "O 82%, Ca 18%"}, {"frequency_cm-1": 306, "symmetry": "Au (∥ b)", "relative_intensity": 64, "raman_active": false, "kinetic_energy": "O 65%, Zr 18%"}, {"frequency_cm-1": 307, "symmetry": "Bu (⊥ b)", "relative_intensity": 3, "raman_active": false, "kinetic_energy": "O 48%, Mo 31%"}, {"frequency_cm-1": 329, "symmetry": "Au (∥ b)", "relative_intensity": 16, "raman_active": false, "kinetic_energy": "O 42%, Ca 29%, Zr 18%"}, {"frequency_cm-1": 341, "symmetry": "Bg", "relative_intensity": null, "raman_active": true, "kinetic_energy": "O 88%"}, {"frequency_cm-1": 350, "symmetry": "Ag", "relative_intensity": null, "raman_active": true, "kinetic_energy": "O 95%"}, {"frequency_cm-1": 351, "symmetry": "Bu (⊥ b)", "relative_intensity": 63, "raman_active": false, "kinetic_energy": "O 60%, Mo 23%, Zr 15%"}, {"frequency_cm-1": 352, "symmetry": "Au (∥ b)", "relative_intensity": 12, "raman_active": false, "kinetic_energy": "O 52%, Mo 32%"}, {"frequency_cm-1": 354, "symmetry": "Bg", "relative_intensity": null, "raman_active": true, "kinetic_energy": "O 87%"}, {"frequency_cm-1": 371, "symmetry": "Bu (⊥ b)", "relative_intensity": 80, "raman_active": false, "kinetic_energy": "O 49%, Mo 20%, Zr 18%"}, {"frequency_cm-1": 383, "symmetry": "Bu (⊥ b)", "relative_intensity": 15, "raman_active": false, "kinetic_energy": "O 85%"}, {"frequency_cm-1": 402, "symmetry": "Ag", "relative_intensity": null, "raman_active": true, "kinetic_energy": "O 100%"}, {"frequency_cm-1": 408, "symmetry": "Bg", "relative_intensity": null, "raman_active": true, "kinetic_energy": "O 98%"}, {"frequency_cm-1": 415, "symmetry": "Bu (⊥ b)", "relative_intensity": 4, "raman_active": false, "kinetic_energy": "O 58%, Mo 17%"}, {"frequency_cm-1": 417, "symmetry": "Au (∥ b)", "relative_intensity": 8, "raman_active": false, "kinetic_energy": "O 66%, Mo 20%"}, {"frequency_cm-1": 424, "symmetry": "Ag", "relative_intensity": null, "raman_active": true, "kinetic_energy": "O 100%"}, {"frequency_cm-1": 447, "symmetry": "Bg", "relative_intensity": null, "raman_active": true, "kinetic_energy": "O 100%"}, {"frequency_cm-1": 456, "symmetry": "Au (∥ b)", "relative_intensity": 1, "raman_active": false, "kinetic_energy": "O 90%", "motion": "stretches Zr–O"}, {"frequency_cm-1": 484, "symmetry": "Bu (⊥ b)", "relative_intensity": 5, "raman_active": false, "kinetic_energy": "O 95%", "motion": "stretches Mo–O and Zr–O"}, {"frequency_cm-1": 501, "symmetry": "Au (∥ b)", "relative_intensity": 31, "raman_active": false, "kinetic_energy": "O 91%", "motion": "stretches Mo–O"}, {"frequency_cm-1": 506, "symmetry": "Au (∥ b)", "relative_intensity": 27, "raman_active": false, "kinetic_energy": "O 86%", "motion": "stretches Mo–O"}, {"frequency_cm-1": 508, "symmetry": "Bu (⊥ b)", "relative_intensity": 100, "raman_active": false, "kinetic_energy": "O 97%", "motion": "stretches Mo–O and Zr–O"}, {"frequency_cm-1": 519, "symmetry": "Au (∥ b)", "relative_intensity": 67, "raman_active": false, "kinetic_energy": "O 90%", "motion": "stretches Zr–O and Mo–O"}, {"frequency_cm-1": 525, "symmetry": "Bu (⊥ b)", "relative_intensity": 83, "raman_active": false, "kinetic_energy": "O 97%", "motion": "stretches Zr–O and Mo–O"}, {"frequency_cm-1": 558, "symmetry": "Ag", "relative_intensity": null, "raman_active": true, "kinetic_energy": "O 100%", "motion": "stretches Mo–O and Zr–O"}, {"frequency_cm-1": 588, "symmetry": "Bg", "relative_intensity": null, "raman_active": true, "kinetic_energy": "O 100%", "motion": "stretches Mo–O and Zr–O"}, {"frequency_cm-1": 613, "symmetry": "Ag", "relative_intensity": null, "raman_active": true, "kinetic_energy": "O 100%", "motion": "stretches Mo–O and Zr–O"}, {"frequency_cm-1": 731, "symmetry": "Bg", "relative_intensity": null, "raman_active": true, "kinetic_energy": "O 98%", "motion": "stretches Mo–O and Zr–O"}, {"frequency_cm-1": 749, "symmetry": "Bg", "relative_intensity": null, "raman_active": true, "kinetic_energy": "O 100%", "motion": "stretches Zr–O and Mo–O"}, {"frequency_cm-1": 777, "symmetry": "Ag", "relative_intensity": null, "raman_active": true, "kinetic_energy": "O 100%", "motion": "stretches Mo–O and Zr–O"}]}, "ground_state": {"method": "r²SCAN+U", "program": "dft", "energy_above_hull_meV_per_atom": 8, "magnetic_order": "antiferromagnetic"}, "notes_on_the_results": {"notes": ["The second strongest line, at 230 cm⁻¹, is 99% as strong as the strongest, so a small error could make them change places.", "The Born charges, as means over directions and each element's atoms, are 2.45 for Ca, 6.11 for Zr, 5.25 for Mo and −2.71 for O. A line's dipole needn't follow from the mean Born charges, since their principal values run from −4.75 to −1.60 for O."]}, "run_times": {"this_property": ["r²SCAN+U finite-difference Γ-point phonons with their ground state (40 atoms, 32 k-points, spin-polarised): 2.9 h on 16 vCPUs (Intel Xeon).", "r²SCAN+U single point with Berry-phase polarisation, 61 runs (40 atoms, 4×4×4 k-mesh, spin-polarised): 63 s to 4.6 min each on 16 vCPUs, summing to 2.3 h.", "HSE06 single point (40 atoms, 12 k-points, spin-polarised): 23 min on 16 vCPUs (Intel Xeon).", "HSE06 DFPT permittivity and Born charges with their ground state (40 atoms, 12 k-points, further k-points of its own for the field's response, spin-polarised): 12 min on 32 vCPUs (Intel Xeon).", "Together these used 96 vCPU-hours."]}}